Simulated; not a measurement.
{"formula": "CaGaGe", "space_group": "P6_3/mmc", "property": "surface energy and work function", "of": {"face": "(1 0 -1 0)", "termination": "0.5 Ca (out of 2 Ca), with Ga (out of GaGe) at 1.21 Å, Ge (out of GaGe) at 2.42 Å, 1.5 Ca (out of 2 Ca) at 3.62 Å and GaGe at 4.83 Å beneath it as cut"}, "method": {"name": "r²SCAN on a slab", "program": "dft", "known_error": "In our r²SCAN tests, work functions were 0.2 eV too low on average and up to 0.7 (37 faces of 16 crystals), and five elements' mean surface energies within 21% of measurement; compounds' are untested."}, "notes": ["The surface stress is rough: in our test on one face of a metal, it went from 0.8 to 1.9 N/m with the mesh and the thickness.", "The cut isn't flat, but goes round some atoms.", "The cut breaks 16.4 Ca–Ge (3.10 to 3.43 Å), 5.5 Ca–Ga (2.96 Å) and 5.5 Ga–Ge (2.52 Å) bonds per nm², besides 10.9 Ca–Ga (3.59 Å) contacts, for the two new faces together.", "The slab is bare and stoichiometric. A learned potential (PET-OMat) chose its cut and starting positions, from which r²SCAN relaxed it, with its middle held. A reconstruction may have been missed, and no other thickness was tried."], "caution": "The crystal's structure or ground state is in some doubt; see the notes after the results.", "structure": {"cell": {"a": 4.186, "c": 17.503}, "sites": [["Ca", "2a", 0, 0, 0], ["Ca", "2b", 0, 0, 0.25], ["Ga", "4f", "1/3", "2/3", 0.152], ["Ge", "4f", "1/3", "2/3", 0.6113]], "relaxed_in": "r²SCAN", "starting_structure": "a measured one from the Crystallography Open Database", "slab": {"atoms": 36, "thickness_A": 10.9, "surface_cell": {"a": 4.19, "b": 17.5, "gamma": 90.0}}}, "values": {"surface_energy_J_per_m2": 1.02, "work_function_eV": 3.37, "tensile_surface_stress_averaged_over_directions_N_per_m": 1.2, "outer_atoms_move_out_from_slab_middle_A": {"Ca": -0.13}}, "ground_state": {"method": "r²SCAN", "program": "dft", "energy_above_hull_meV_per_atom": 0, "magnetic_order": "none"}, "notes_on_the_results": {"notes": ["Another cut of this face gives 1.01 J/m².", "The remaining notes are on the crystal's structure and ground state.", "Learned potentials relaxed some other structures of this formula and put them higher, and DFT didn't calculate them, so one may still be lower."]}, "run_times": {"this_property": ["The learned potential PET-OMat, first guess at the structure, which DFT may not use (12 atoms): 7 s on 4 vCPUs (AMD EPYC).", "The learned potential PET-OMat, screening and relaxations of candidate slabs, 3 runs (at most 112 atoms): from 31 s (1 face) to 5.2 min (14 faces) on 16 vCPUs (AMD EPYC), summing to 6.5 min.", "r²SCAN relaxation in a fixed cell, 5 runs (cell with vacuum): from 15 s (12 atoms, 81 k-points, 5 steps) to 1.9 min (48 atoms, 18 k-points, 6 steps) on 16 vCPUs (AMD EPYC), summing to 5.0 min.", "r²SCAN single point, 7 runs: from 39 s (24 atoms, 416 k-points) to 1.9 min (36 atoms, 52 k-points, cell with vacuum) on 16 vCPUs (AMD EPYC), summing to 7.3 min.", "r²SCAN single point, 2 runs (12 atoms): 28 s (676 k-points) and 40 s (169 k-points, cell with vacuum) on 4 vCPUs (AMD EPYC).", "r²SCAN single point with band energies (24 atoms, 104 k-points, bands at 26 k-points, cell with vacuum): 59 s on 16 vCPUs (AMD EPYC).", "Together these used 5.4 vCPU-hours.", "These runs were for 5 cuts of its faces together."]}}